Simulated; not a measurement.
{"formula": "AcTcO4F2", "space_group": "P1", "property": "spin–orbit splittings at the band edges", "method": {"name": "r²SCAN with spin–orbit coupling", "program": "dft", "known_error": "In our tests on 11 semiconductors with no atom heavier than tellurium, r²SCAN's split-off energies were typically 5% under the measured ones (in Carrier and Wei, arXiv:cond-mat/0403409), while its gaps are usually too narrow, and its spin splittings have had only one test against measurement (Sakano et al., arXiv:1205.3005)."}, "notes": ["The bands, and so the gap, were made self-consistent with spin–orbit coupling, with no atom moved.", "The ground state's gap with the coupling is from another run, whose band edges were sought in another way.", "Coordinates of k are in the reciprocal axes of the conventional cell.", "The remaining notes are on the crystal's structure and ground state.", "The gap in r²SCAN is typically 20 to 30% too narrow, by our tests."], "values": {"r²SCAN_gap_without_the_coupling_eV": 3.85, "r²SCAN_gap_with_the_coupling_eV": 3.73, "valence_top_at": "near k = (0.05, 0.07, −0.29)", "conduction_bottom_at": "near k = (−0.08, 0.03, 0.16)", "valence_spin_splitting_meV": 120, "conduction_spin_splitting_meV": 17, "conduction_spin_splitting_coefficient_α_eV_Å": 0.07}, "structure": {"cell": {"a": 4.712, "b": 4.741, "c": 6.737, "alpha": 73.74, "beta": 85.46, "gamma": 73.84}, "sites": [["Ac", "1a", 0, 0, 0], ["Tc", "1a", 0.4488, 0.3254, 0.493], ["O", "1a", 0.194, 0.6573, 0.377], ["O", "1a", 0.2642, 0.0647, 0.6231], ["O", "1a", 0.6595, 0.3813, 0.6667], ["O", "1a", 0.6745, 0.1895, 0.3095], ["F", "1a", 0.1082, 0.4865, 0.9605], ["F", "1a", 0.534, 0.8706, 0.0252]], "relaxed_in": "r²SCAN", "starting_structure": "a calculated one from the Alexandria database"}, "ground_state": {"method": "r²SCAN", "program": "dft", "energy_above_hull_meV_per_atom": 19, "magnetic_order": "none"}, "notes_on_the_results": {"notes": ["Without the coupling, neither edge is a threefold level that lies clear of the other bands, so no split-off energy is given.", "Spins at the valence edge: the band's two branches lie 123 meV apart, with their spins roughly along [1 −2 3]. The edge is a valley away from the k-points at which time reversal makes them meet, so it has no linear coefficient. Of such points the band comes nearest to the edge at the zone-boundary point k = (0, 0, 0.5), 49 meV lower, near which its branches part by 2αk, with α of 0.75 eV Å roughly along [1 1 0] and next to nothing across it.", "Spins at the conduction edge: the band's two branches lie 17 meV apart. The edge lies 0.194 Å⁻¹ from Γ, where time reversal makes them meet, and 4.8 meV lower than the band there. Near Γ they part by 2αk, with a linear coefficient α of 0.07 eV Å roughly along [3 −2 0], under 0.05 roughly along [1 0 2], and next to nothing at right angles to both. The spins mix Rashba's pattern with a radial one. Their component along any one axis makes up at most 82% of their squared length, with each direction of k weighted by its splitting squared. Rashba's pattern makes up 62% of the spins' squared length, with the same weights."]}, "run_times": {"this_property": ["r²SCAN+SOC single point with band energies (8 atoms, 75 k-points, with a search for the band edges over many further k-points): 4.2 min on 16 vCPUs (Intel Xeon)."]}}